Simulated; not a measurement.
{"formula": "CaCuF4", "space_group": "I4_1/a", "property": "electric field gradients and quadrupole couplings", "method": {"name": "r²SCAN+U (U = 3 eV on Cu)", "program": "dft", "known_error": "In our tests on 74 crystals, none a known magnet or with a U, 83 quadrupole couplings lay typically 10% from the measured ones, but small ones can be far off, and in four salts with nearly degenerate d orbitals Fe's Mössbauer splittings were mostly 1.6 to 3 times too large."}, "notes": ["The gradients are for atoms at rest. Vzz is the tensor's principal value of largest size. A coupling is the size of eQVzz/h, for the isotope's tabulated quadrupole moment Q (Stone, IAEA, INDC(NDS)-0833, 2021).", "The gradients are those of the magnetic state, whose order, uneven filling of the orbitals or slight distortion can give a site a gradient or an asymmetry that the structure's symmetry forbids. Where it makes a site's atoms differ, the largest is given. An NQR line leaves out the hyperfine field of that order, which would split it.", "The remaining notes are on the crystal's structure and ground state.", "In our tests on five chlorides and bromides, the gap in r²SCAN with a U was up to 1.5 eV too narrow. We have tested no fluoride, whose gap may be several eV too narrow.", "r²SCAN+U can choose the wrong magnetic order, or give one to a crystal that really has none."], "caution": "The crystal's structure or ground state is in some doubt; see the notes after the results.", "values": {"sites": {"Ca": {"Vzz_1e21_V_per_m2": 0.63, "asymmetry": 0.0, "isotope": "43Ca", "quadrupole_coupling_size_MHz": 0.62, "highest_NQR_line_MHz": 0.133}, "Cu": {"Vzz_1e21_V_per_m2": -22.7, "asymmetry": 0.0, "Vzz_axis": "along c", "isotope": "63Cu", "quadrupole_coupling_size_MHz": 121, "highest_NQR_line_MHz": 60.4}, "F": {"Vzz_1e21_V_per_m2": 8.58, "asymmetry": 0.32}}}, "structure": {"origin_choice": 2, "cell": {"a": 5.404, "c": 10.5}, "sites": [["Ca", "4a", 0, 0.25, 0.125], ["Cu", "4b", 0, 0.25, 0.625], ["F", "16f", 0.1543, 0.0392, 0.3106]], "relaxed_in": "r²SCAN+U (U = 3 eV on Cu)", "starting_structure": "a calculated one from the Alexandria database"}, "ground_state": {"method": "r²SCAN+U", "program": "dft", "energy_above_hull_meV_per_atom": 72, "magnetic_order": "antiferromagnetic"}, "notes_on_the_results": {"notes": ["By Löwdin's projections, Cu's d orbitals hold 9.14 electrons, and dxy + dx²−y² − (dxz + dyz)/2 − dz² is −0.79, with z along the axis of Vzz. These counts move charge from anions to cations, so they compare only between sites with like neighbours, and to about 0.03 electron. A positive imbalance makes Vzz more positive, but uneven p orbitals, which aren't counted, often outweigh it.", "The remaining notes are on the crystal's structure and ground state.", "The crystal lies 72 meV per atom above another structure of this formula, a measured one (COD 1534090) in space group I4/mcm.", "The electrons with a U may settle in several states, and this is the lowest that a search found in this cell."]}, "run_times": {"this_property": ["r²SCAN+U single point with electric field gradients (12 atoms, 245 k-points, spin-polarised): 46 s on 4 vCPUs (AMD EPYC).", "r²SCAN+U single point (12 atoms, 245 k-points, spin-polarised): 54 s on 4 vCPUs (AMD EPYC).", "Together these used 6.7 vCPU-minutes."]}}